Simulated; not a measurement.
{"material": "amorphous SiO₂/largely crystalline HfO₂ with an oxide layer of 75% Ga and 25% Ge", "family": "dipole layers between amorphous silica and largely crystalline hafnia", "design": {"dopant": "Ge", "codopant": "Ga", "share": 75}, "added_cations_1e14_per_cm2": {"Ga": 5.44, "Ge": 1.81}, "method": "Learned potentials made this structure. NEP89 quenched the two films, and PET-MAD relaxed them, and then, with every mass set to 25 u, melted the middle of the stack at 5000 K, held it at 3200 K for 4.5 ps, cooled it to 1400 K in 9 ps and then to 100 K, and relaxed it. r²SCAN at 500 eV (PAW, Γ point, dipole correction) then relaxed it for up to 12 steps, towards 0.12 eV/Å. Atoms tagged 0 stayed where the potentials put them, and those tagged 2 moved as one body. The undoped stacks' and crystalline oxides' values were calculated beforehand in the DFT code, with the same PAW files. A threshold shift is the vacuum step of a blank, which is the same stack with a layer of HfO₂, less this stack's.", "check_against_measurements": "This method missed its check: for six elements, differences between mean shifts were 0.32 V off, where 0.25 was allowed and predicting no change gives 0.44. That supports a large change's direction, and not its size. The other quantities are unchecked. No measured shift was compared for Ga. No measured shift was compared for Ge.", "limits": "There is no silicon channel, gate metal or fixed charge, and the layer was put at the interface by hand. The potentials have no explicit long-range electrostatics. PET-MAD's energies favour large dipoles more than r²SCAN's do, so it probably exaggerates differences between layers. The slab's free faces can set its gap. The melt's height is fixed by an assumed volume for each oxide, which the added thickness mostly repeats.", "note": "This is one small glass. Its step scatters from glass to glass by 0.6 to 1.2 V, depending on the layer, so only the mean of many is a prediction. A state's shares are as the DFT code divides it among the atoms, and another division would give other shares.", "zero_of_the_shifts": "The blank only adds HfO₂ to HfO₂, which should shift nothing, yet its vacuum step lies 0.26 ± 0.05 V from that of the stack with no layer, for an unknown cause. So the zero of these shifts is unsure by about that much, and those from the blank were mostly more negative than the measured ones.", "threshold_shift_of_all_cells_V": {"mean": 0.175, "standard_error": 0.072, "cells": 128, "mean_from_the_stack_with_no_layer": 0.44}, "r2SCAN": {"vacuum_step_hafnia_less_silica_eV": -1.567, "slab_gap_eV": 4.251, "highest_filled_state_shares": {"Si": 0.0, "O": 0.95, "Hf": 0.02, "Ga": 0.02, "Ge": 0.0}, "lowest_empty_state_shares": {"Si": 0.02, "O": 0.57, "Hf": 0.19, "Ga": 0.2, "Ge": 0.02}, "threshold_shift_V": 0.171, "largest_force_left_eV_per_angstrom": 0.119, "dopants": {"Ga": {"effective_coordination_number": 4.5, "oxygen_bond_angstrom": 1.918, "share_of_its_oxygens_on_Si": 0.2, "share_of_its_oxygens_on_Hf": 0.85}, "Ge": {"effective_coordination_number": 3.95, "oxygen_bond_angstrom": 1.755, "share_of_its_oxygens_on_Si": 0.12, "share_of_its_oxygens_on_Hf": 0.88}}, "Si_O_Si_bridges": 43, "oxygens_on_one_Si": 10, "O_O_bonds": 0}, "structure_from_the_learned_potentials": {"cell_angstrom": [10.5, 10.5, 29.0], "elements": "Si O O Si O O O O O O O O O O Si O O O O Si O Si O Si O O O Si O O Si O Si Si O O O O O Si O O Si Si Si Si Si O O O O O O Si Si O O O Si Si Si Si O O O O O O Si Si O O O O Hf O O Hf Hf O O Hf O O O O O Hf Hf O O Hf Hf O O Hf O O O O O Hf O O O Hf Hf Hf O O Hf O O O Hf O O O O O O O O Hf O Hf Hf Hf Hf O O O O O O O O Hf Hf Hf Hf O O O O Ga O Ga O Ge Ga O Ga O O O Ge O O O Ga O O Ga O", "tags": "100111110011010010000000101011011001100100010100000110010011110011111001221221222221111112221121211121212221121212221122112211212111221212221111111111111111111111111", "positions_angstrom": [[6.05, 5.481, 9.938], [6.033, 1.217, 6.472], [3.886, 8.082, 8.788], [4.48, 6.884, 12.268], [5.504, 2.825, 13.095], [9.05, 7.273, 11.751], [0.091, 0.641, 9.661], [6.439, 3.949, 10.355], [4.447, 2.524, 8.199], [1.002, 2.716, 5.435], [7.8, 2.198, 11.773], [8.555, 4.666, 11.763], [8.086, 0.843, 8.158], [1.491, 7.627, 9.9], [3.244, 1.565, 8.728], [6.092, 9.52, 8.004], [0.875, 6.491, 15.807], [9.304, 9.105, 8.207], [6.905, 5.936, 6.201], [1.547, 9.244, 6.039], [5.449, 5.414, 8.451], [9.769, 4.477, 8.668], [0.288, 3.91, 7.568], [2.596, 6.413, 6.162], [10.124, 1.742, 14.409], [10.462, 9.365, 5.76], [8.747, 9.715, 10.607], [6.982, 0.121, 7.174], [3.904, 10.363, 12.933], [4.937, 6.186, 10.871], [2.14, 1.703, 6.05], [7.45, 6.303, 10.045], [5.164, 9.734, 12.142], [4.805, 9.402, 8.975], [7.857, 9.764, 6.106], [8.914, 3.312, 9.493], [2.96, 7.552, 12.087], [8.753, 5.523, 7.978], [1.642, 5.239, 5.564], [6.71, 1.77, 12.933], [5.622, 3.816, 6.3], [9.032, 7.354, 6.143], [8.516, 5.862, 6.414], [10.469, 5.291, 16.36], [4.952, 2.414, 6.648], [1.398, 0.732, 10.707], [9.152, 8.893, 6.572], [4.192, 6.049, 6.143], [2.104, 0.169, 5.498], [2.278, 7.878, 5.457], [9.487, 4.816, 5.553], [2.298, 9.869, 10.719], [0.971, 1.078, 12.227], [5.515, 5.344, 6.815], [2.284, 7.912, 8.539], [5.195, 9.629, 10.523], [2.138, 6.531, 7.717], [2.01, 1.713, 7.686], [9.178, 10.414, 9.177], [1.849, 8.408, 11.269], [8.853, 5.999, 10.835], [7.927, 3.474, 10.806], [3.814, 0.082, 8.566], [1.738, 9.137, 7.643], [10.139, 5.506, 9.925], [2.493, 1.823, 10.145], [8.805, 9.439, 13.23], [6.391, 0.227, 12.546], [9.367, 8.851, 11.861], [0.465, 4.179, 5.978], [3.65, 2.209, 5.701], [5.421, 8.184, 12.633], [7.264, 10.091, 23.498], [2.016, 3.08, 23.516], [6.961, 8.2, 19.202], [2.016, 10.084, 23.504], [4.46, 6.577, 23.565], [1.712, 8.329, 15.971], [5.889, 3.08, 22.024], [9.704, 3.084, 23.562], [7.264, 3.087, 23.492], [0.644, 10.085, 22.032], [9.705, 6.587, 23.556], [4.573, 5.795, 13.427], [2.448, 4.124, 17.675], [3.552, 5.692, 19.303], [0.959, 3.019, 19.809], [2.902, 2.516, 16.472], [6.953, 4.797, 19.31], [2.016, 6.587, 23.514], [4.46, 3.074, 23.56], [0.646, 3.086, 22.041], [1.751, 4.965, 19.424], [9.018, 10.15, 16.377], [10.029, 4.834, 21.746], [10.106, 2.896, 17.974], [2.052, 8.332, 21.552], [8.788, 8.805, 18.913], [0.897, 10.062, 19.892], [7.543, 6.329, 18.003], [7.3, 8.334, 21.547], [2.017, 8.37, 19.292], [10.027, 8.336, 21.74], [1.19, 1.612, 17.6], [2.055, 4.837, 21.559], [8.558, 8.335, 23.129], [3.308, 1.327, 23.137], [8.864, 3.156, 14.964], [0.932, 6.73, 19.907], [7.302, 4.842, 21.543], [7.473, 1.581, 19.496], [4.459, 10.077, 23.562], [8.522, 3.405, 19.266], [9.705, 10.085, 23.555], [8.555, 1.335, 23.126], [7.299, 1.335, 21.54], [6.708, 4.164, 15.28], [6.108, 6.548, 19.985], [10.028, 1.338, 21.742], [4.772, 1.328, 21.74], [6.273, 10.195, 19.88], [5.306, 6.565, 16.213], [4.778, 4.831, 21.749], [3.308, 8.327, 23.138], [6.388, 1.299, 17.829], [4.016, 5.485, 17.354], [8.556, 4.834, 23.129], [2.092, 1.14, 19.389], [5.89, 10.08, 22.03], [6.107, 3.017, 19.981], [5.845, 9.964, 15.107], [0.486, 8.772, 12.035], [2.052, 1.339, 21.552], [4.776, 8.328, 21.747], [0.267, 3.7, 15.948], [7.266, 6.586, 23.508], [0.97, 9.634, 14.652], [0.646, 6.585, 22.037], [5.895, 6.581, 22.034], [3.311, 4.828, 23.142], [7.831, 9.781, 14.869], [2.432, 1.362, 14.81], [0.765, 9.075, 17.628], [5.669, 4.262, 17.761], [9.352, 0.992, 18.744], [5.357, 8.399, 16.012], [5.667, 8.925, 17.8], [5.084, 4.243, 14.221], [7.355, 7.91, 15.484], [0.968, 0.751, 13.966], [6.179, 2.747, 16.606], [8.968, 5.329, 15.647], [4.965, 0.101, 18.457], [7.524, 1.62, 14.363], [2.753, 7.421, 17.59], [3.801, 4.214, 15.623], [9.691, 9.918, 17.951], [4.718, 1.814, 15.781], [10.478, 5.016, 18.0], [3.557, 9.125, 15.658], [7.269, 6.148, 16.148], [3.697, 1.6, 18.204], [8.418, 2.7, 16.768], [4.138, 0.255, 14.717], [3.385, 9.905, 19.316]]}, "structure_after_r2SCAN": {"cell_angstrom": [10.5, 10.5, 29.0], "elements": "Si O O Si O O O O O O O O O O Si O O O O Si O Si O Si O O O Si O O Si O Si Si O O O O O Si O O Si Si Si Si Si O O O O O O Si Si O O O Si Si Si Si O O O O O O Si Si O O O O Hf O O Hf Hf O O Hf O O O O O Hf Hf O O Hf Hf O O Hf O O O O O Hf O O O Hf Hf Hf O O Hf O O O Hf O O O O O O O O Hf O Hf Hf Hf Hf O O O O O O O O Hf Hf Hf Hf O O O O Ga O Ga O Ge Ga O Ga O O O Ge O O O Ga O O Ga O", "tags": "100111110011010010000000101011011001100100010100000110010011110011111001221221222221111112221121211121212221121212221122112211212111221212221111111111111111111111111", "positions_angstrom": [[6.042, 5.538, 9.928], [6.033, 1.217, 6.472], [3.886, 8.082, 8.788], [4.422, 6.937, 12.211], [5.328, 2.789, 12.905], [9.032, 7.253, 11.784], [0.061, 0.682, 9.591], [6.386, 4.005, 10.36], [4.447, 2.524, 8.199], [1.002, 2.716, 5.435], [7.672, 2.16, 11.62], [8.515, 4.631, 11.763], [8.086, 0.843, 8.158], [1.454, 7.635, 9.881], [3.244, 1.565, 8.728], [6.092, 9.52, 8.004], [0.648, 6.761, 15.583], [9.304, 9.105, 8.207], [6.905, 5.936, 6.201], [1.547, 9.244, 6.039], [5.449, 5.414, 8.451], [9.769, 4.477, 8.668], [0.288, 3.91, 7.568], [2.596, 6.413, 6.162], [9.962, 2.033, 14.195], [10.462, 9.365, 5.76], [8.756, 9.702, 10.586], [6.982, 0.121, 7.174], [3.85, 10.485, 12.811], [4.949, 6.322, 10.806], [2.14, 1.703, 6.05], [7.469, 6.309, 10.044], [5.11, 9.76, 12.127], [4.805, 9.402, 8.975], [7.857, 9.764, 6.106], [8.872, 3.324, 9.457], [2.919, 7.607, 12.042], [8.753, 5.523, 7.978], [1.642, 5.239, 5.564], [6.589, 1.805, 12.796], [5.622, 3.816, 6.3], [9.032, 7.354, 6.143], [8.516, 5.862, 6.414], [10.241, 5.578, 16.162], [4.952, 2.414, 6.648], [1.35, 0.776, 10.642], [9.152, 8.893, 6.572], [4.192, 6.049, 6.143], [2.104, 0.169, 5.498], [2.278, 7.878, 5.457], [9.487, 4.816, 5.553], [2.218, 9.898, 10.674], [0.847, 1.159, 12.118], [5.515, 5.344, 6.815], [2.284, 7.912, 8.539], [5.202, 9.62, 10.519], [2.138, 6.531, 7.717], [2.01, 1.713, 7.686], [9.165, 10.419, 9.159], [1.793, 8.441, 11.237], [8.854, 5.986, 10.851], [7.87, 3.48, 10.746], [3.814, 0.082, 8.566], [1.738, 9.137, 7.643], [10.137, 5.478, 9.948], [2.488, 1.844, 10.133], [8.759, 9.466, 13.197], [6.386, 0.198, 12.555], [9.341, 8.845, 11.858], [0.465, 4.179, 5.978], [3.65, 2.209, 5.701], [5.329, 8.23, 12.674], [7.09, 10.365, 23.317], [1.842, 3.354, 23.335], [6.791, 8.472, 19.054], [1.843, 10.358, 23.323], [4.286, 6.851, 23.384], [1.541, 8.564, 15.82], [5.715, 3.354, 21.843], [9.53, 3.358, 23.381], [7.09, 3.361, 23.311], [0.47, 10.359, 21.851], [9.532, 6.861, 23.375], [4.479, 5.783, 13.284], [2.222, 4.393, 17.426], [3.448, 5.793, 19.1], [0.792, 3.298, 19.62], [2.734, 2.747, 16.31], [6.781, 5.068, 19.132], [1.842, 6.861, 23.333], [4.286, 3.349, 23.379], [0.472, 3.36, 21.86], [1.598, 5.228, 19.21], [8.872, 10.45, 16.187], [9.855, 5.108, 21.565], [9.914, 3.178, 17.763], [1.879, 8.606, 21.371], [8.601, 9.102, 18.719], [0.705, 10.344, 19.714], [7.396, 6.623, 17.869], [7.127, 8.608, 21.366], [1.817, 8.646, 19.11], [9.853, 8.61, 21.559], [1.006, 1.884, 17.407], [1.882, 5.111, 21.378], [8.385, 8.609, 22.948], [3.134, 1.601, 22.956], [8.661, 3.432, 14.758], [0.789, 6.987, 19.736], [7.128, 5.116, 21.362], [7.295, 1.854, 19.323], [4.285, 10.351, 23.381], [8.337, 3.678, 19.063], [9.532, 10.359, 23.374], [8.382, 1.609, 22.945], [7.125, 1.609, 21.359], [6.559, 4.215, 15.025], [5.922, 6.816, 19.81], [9.854, 1.612, 21.561], [4.599, 1.602, 21.56], [6.091, 10.47, 19.718], [5.179, 6.806, 16.047], [4.604, 5.105, 21.568], [3.134, 8.601, 22.957], [6.219, 1.522, 17.671], [3.874, 5.68, 17.139], [8.382, 5.108, 22.948], [1.892, 1.417, 19.209], [5.716, 10.355, 21.849], [5.93, 3.29, 19.797], [5.679, 10.26, 15.052], [0.454, 8.759, 12.05], [1.878, 1.614, 21.371], [4.602, 8.602, 21.566], [0.017, 3.994, 15.735], [7.092, 6.86, 23.327], [0.778, 9.893, 14.576], [0.473, 6.859, 21.856], [5.721, 6.855, 21.854], [3.137, 5.102, 22.961], [7.674, 10.073, 14.687], [2.285, 1.591, 14.64], [0.592, 9.342, 17.46], [5.564, 4.503, 17.542], [9.185, 1.28, 18.566], [5.207, 8.662, 15.872], [5.462, 9.158, 17.677], [4.933, 4.219, 14.048], [7.177, 8.24, 15.387], [0.784, 0.985, 13.86], [6.072, 2.945, 16.429], [8.718, 5.616, 15.479], [4.783, 0.35, 18.293], [7.412, 1.77, 14.217], [2.541, 7.616, 17.45], [3.652, 4.413, 15.447], [9.521, 10.208, 17.762], [4.554, 2.07, 15.622], [10.276, 5.307, 17.796], [3.386, 9.328, 15.502], [7.125, 6.512, 16.023], [3.517, 1.865, 18.053], [8.24, 2.93, 16.573], [3.986, 0.479, 14.578], [3.186, 10.169, 19.122]]}, "run_times": ["melt and quench of 2 cells with the learned potential PET-MAD, 64 runs (165 atoms): 2,608 to 5,691 s each on 4 vCPUs (AMD EPYC, Intel Xeon).", "r²SCAN relaxation, 128 runs (165 atoms): 103 to 816 s each on 16 vCPUs (AMD EPYC, Intel Xeon).", "HSE06 single point, 4 runs (165 atoms): 396 to 759 s each on 16 vCPUs (AMD EPYC)."]}